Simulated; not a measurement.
{"formula": "ZrCoGe3", "space_group": "Pbcm", "property": "magnetic ground state among collinear orders", "method": {"name": "r²SCAN", "program": "dft", "known_error": "On metals of V to Ni other than oxides and halides in our tests, it told rightly whether a magnet has a net moment or is an antiferromagnet in 82 of 96, made strong magnets' net moments 14% too large on average, and gave moments to 13 of 22 that have no magnetic order. Its competing phases and elements may have used any of our builds. Put on one zero, their energies agreed within 0.13 meV per atom in nine of ten, but about one magnetic run in fifty ended in another state."}, "notes": ["The moments are spins alone, and a site's is that within a sphere whose radius is about 0.4 of its atom's shortest bond.", "r²SCAN puts the magnetic metals Cr, Fe and Co too low in energy beside many of their compounds, so one that has been made can seem unstable, most of all where that element is among its competing phases.", "Plain r²SCAN's moments in the antiferromagnetic metals that we tested were about right where the measured ones are large, but 1 to 2 μB too high where those are about 2 μB or less. Plain r²SCAN also gives moments, small or large, to many metals that have no magnetic order."], "caution": "Some of these results are doubtful; see the notes after them.", "values": {"magnetic_order": "antiferromagnetic", "kind_of_order_is_decided_in_this_method": false, "net_moment_μB_per_formula_unit": 0.0, "site_moments_μB": {"Co": [0.54, -0.54]}, "list_of_orders": [{"order": "the ground state's order (spins opposed in none of the Co–Co pairs at 2.66 Å, all at 3.56 Å and all at 9.39 Å)", "energy_meV_per_magnetic_atom": -1.1}, {"order": "spins opposed in none of the Co–Co pairs at 2.66 Å, none at 3.56 Å and all at 9.39 Å", "energy_meV_per_magnetic_atom": -0.3}, {"order": "parallel spins", "energy_meV_per_magnetic_atom": 0}, {"order": "spins opposed in none of the Co–Co pairs at 2.66 Å, half at 3.56 Å and half at 9.39 Å", "energy_meV_per_magnetic_atom": 0.8}]}, "structure": {"cell": {"a": 11.302, "b": 5.393, "c": 5.328}, "sites": [["Zr", "4d", 0.194, 0.0024, 0.25], ["Co", "4c", 0.3962, 0.25, 0], ["Ge", "4c", 0.0011, 0.25, 0], ["Ge", "4d", 0.2776, 0.5184, 0.25], ["Ge", "4d", 0.4421, 0.8964, 0.25]], "relaxed_in": "r²SCAN", "starting_structure": "a calculated one from the Alexandria database"}, "ground_state": {"method": "r²SCAN", "program": "dft", "energy_above_hull_meV_per_atom": 24}, "notes_on_the_results": {"notes": ["By their coarse meshes of k-points, the list's energies can be several meV off.", "The magnetic order is undecided, since the lowest states are too close to rank with confidence. One of them has a net moment of 0.6 μB per formula unit, and the values are for another. Spins are parallel out to 2.66 Å, and opposed in all of the Co–Co pairs at 3.57 Å and in all at 4.46 Å. The spins form alternating (010) layers, 2.7 Å apart.", "This is the lowest state found from 17 collinear starts. The list's distances and energies, per Co, are from rougher runs with fewer k-points, on the structure relaxed from parallel spins. With the two compared states relaxed and with the full k-points, this state lies 0.7 meV per Co below parallel spins. The list leaves out further states, from +1.5 up."]}}